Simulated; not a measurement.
{"formula": "LaVO4", "space_group": "P2_1/c", "property": "the electronic and static permittivities, Born charges and optical vibrations at Γ", "method": {"name": "the dielectric response, starting from the crystal as relaxed in r²SCAN", "program": "our DFT code", "run_in": "r²SCAN", "as_run": ["Our DFT code calculated the response to a field and the vibrations at Γ by perturbation theory in r²SCAN, for the relaxed crystal."], "by_quantity": ["birefringence: r²SCAN, of the electrons alone, at long wavelengths; in size", "refractive index: r²SCAN, of the electrons alone, at long wavelengths"], "in_general": "Perturbation theory gives the electronic permittivity and, except in most magnets, the Born charges. Where it can't take the ground state's functional, another stands in. Harmonic vibrations give the ions' part. Against measurements, r²SCAN's electronic permittivity was typically 5% off (HSE06's 2%), at worst 31% high or 66% low, and the top frequency 3%. Across 120 crystals, r²SCAN's static permittivity was typically 4% off below 20, and 21% above. Our DFT code gives the electrons' response and force constants. A repeat uses VASP. Our own scripts take slopes where runs give only forces or Berry phases, impose symmetry and sum rules, find the modes, and apply Gonze and Lee's formulas."}, "notes": ["Our DFT code calculated the response to a field and the vibrations at Γ by perturbation theory in r²SCAN, for the relaxed crystal."], "values": {"electronic_permittivity": 4.2, "static_permittivity": 15.2, "refractive_index": 2.048, "birefringence": 0.137, "lowest_optical_vibration_at_Γ_in_cm⁻¹": 68, "highest_vibration_at_Γ_without_the_longitudinal_shift_in_cm⁻¹": 897, "highest_vibration_at_Γ_with_the_longitudinal_shift_in_cm⁻¹": 943}, "structure": {"cell": {"a": 6.724, "b": 7.29, "c": 8.4, "beta": 125.73}, "sites": [["La", "4e", 0.1756, 0.1564, 0.2781], ["V", "4e", 0.3138, 0.6649, 0.1988], ["O", "4e", 0.1116, 0.6562, 0.6141], ["O", "4e", 0.1814, 0.0016, 0.7541], ["O", "4e", 0.3424, 0.6054, 0.0181], ["O", "4e", 0.391, 0.2202, 0.1183]], "relaxed_in": "r²SCAN", "starting_structure": "a measured one from the Crystallography Open Database"}, "notes_on_the_results": {"notes": ["Electronic permittivity ε∞, with the ions held: 4.04 along b, and from 3.99 to 4.56 in the plane of a and c, with a mean of 4.20. Well below the gap and above the vibrations, the mean gives a refractive index of 2.048, and the birefringence is 0.137.", "Born charges in e, as means over directions: La +4.59 (principal values +4.25, +4.46 and +5.07), V +3.77 (principal values +3.28, +3.45 and +4.57), O1 −2.15 (principal values −3.56, −1.72 and −1.15), O2 −2.16 (principal values −3.74, −1.87 and −0.85), O3 −1.99 (principal values −3.59, −1.39 and −1.00), O4 −2.06 (principal values −3.59, −1.82 and −0.79).", "Static permittivity, with the ions free and the cell held: 13.4 along b, and from 13.5 to 18.7 in the plane of a and c, with a mean of 15.2. Of the 11.0 that the ions add to the mean, 2.49 comes from the vibration at 168 cm⁻¹ (kinetic energy 45% La, 43% O and 12% V), 1.55 from that at 167 cm⁻¹ (37% O, 32% La and 30% V) and 1.36 from that at 130 cm⁻¹ (61% O, 26% La and 13% V). The lowest vibration that adds 0.1 or more is at 80 cm⁻¹ (77% La and 15% O), and adds 0.16. The polar vibrations' mean frequency, weighted by what each adds and taken over inverse squares, is 155 cm⁻¹.", "Optical vibrations at Γ, without the longitudinal shift, run from 68 to 897 cm⁻¹, and number 69. The lowest one's kinetic energy is 72% La and 22% O, and the highest one's 80% O and 20% V. With the field that a long polar wave brings, the highest frequency in any direction is 943 cm⁻¹, and that vibration's kinetic energy is 67% O and 32% V."]}, "run_times": {"this_calculation": ["Our DFT code, r²SCAN DFPT Γ-point phonons, permittivity and Born charges with their ground state (24 atoms, 36 k-points, further k-points of its own for the field's response): 1.7 min on 16 vCPUs (AMD EPYC)."]}}